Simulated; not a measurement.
{"formula": "PbFe3(P2O7)2", "space_group": "P2_1/c", "property": "effective masses", "method": {"name": "r²SCAN+U without spin–orbit coupling or phonons, as the bare bands' conductivity masses, averaged over each edge's carriers at 300 K", "program": "The DFT code and BoltzTraP2 26.3.1"}, "notes": ["A carrier's mass is the harmonic mean over directions.", "The distance to the next band is the least at one k-point, among the states within 0.1 eV of the edge.", "Spin–orbit coupling on its heavy atoms can change the masses markedly.", "The moments are held in their order, which a real crystal may have lost at 300 K. Another order, even of nearly the same energy, can halve or double a heavy mass.", "Values are capped at 50 mₑ. A heavier mass is only rough, and the interpolation's noise can make it far too light.", "These masses can depend strongly on the U, and with the same U two codes differed by a quarter in one of our tests. Real carriers in such a crystal may hop as small polarons, which are left out.", "Coordinates of k are in the reciprocal axes of the conventional cell.", "The remaining notes are on the crystal's structure and ground state.", "In our tests on oxides, the gap in r²SCAN with a U missed measured ones by 0.5 eV on average, and was about as often too wide as too narrow.", "With spin–orbit coupling a gap in r²SCAN+U is usually too narrow, so it needn't be nearer the real one than the gap without.", "r²SCAN+U can choose the wrong magnetic order, or give one to a crystal that really has none."], "caution": "Some of these results are doubtful; see the notes after them.", "structure": {"cell": {"a": 7.586, "b": 7.781, "c": 9.628, "beta": 112.21}, "sites": [["Pb", "2a", 0, 0, 0], ["Fe", "2b", 0.5, 0, 0], ["Fe", "4e", 0.3113, 0.1232, 0.4714], ["P", "4e", 0.1037, 0.0535, 0.7024], ["P", "4e", 0.3885, 0.7043, 0.1939], ["O", "4e", 0.0966, 0.5119, 0.8071], ["O", "4e", 0.1193, 0.1756, 0.5858], ["O", "4e", 0.185, 0.631, 0.1802], ["O", "4e", 0.2261, 0.1126, 0.8632], ["O", "4e", 0.3448, 0.6251, 0.611], ["O", "4e", 0.4714, 0.5777, 0.1146], ["O", "4e", 0.5009, 0.7157, 0.3622]], "relaxed_in": "r²SCAN+U (U = 2.5 eV on Fe)", "starting_structure": "a calculated one from the Materials Project"}, "values": {"electron_mass_mₑ": 15, "electron_masses_by_direction_mₑ": {"along a": 5.3, "along b": "over 50", "normal to the ab plane": "over 50"}, "electron_density_of_states_mass_mₑ": 9.3, "effective_density_of_conduction_states_at_300_K_per_cm3": 7.1e+20, "conduction_bottom_at": "zone-boundary point k = (0.5, 0.5, −0.5)", "distance_to_the_next_conduction_band_of_its_spin_eV": 0.13, "hole_mass_mₑ": 40, "hole_masses_by_direction_mₑ": {"along b": 16, "along a": "over 50", "normal to the ab plane": "over 50"}, "hole_density_of_states_mass_mₑ": 15, "effective_density_of_valence_states_at_300_K_per_cm3": 1.4e+21, "valence_top_at": "zone-boundary point k = (0, 0.5, 0.5)", "distance_to_the_next_valence_band_of_its_spin_eV": 0.08}, "ground_state": {"method": "r²SCAN+U", "program": "dft", "energy_above_hull_meV_per_atom": 0, "magnetic_order": "antiferromagnetic"}, "notes_on_the_results": {"notes": ["Electrons, whose edge lies at the zone-boundary point k = (0.5, 0.5, −0.5): 5.30 mₑ along a, 99 along b and 130 normal to the ab plane, with a harmonic mean of 14.6. Their density-of-states mass, with all bands and valleys, is 9.26 mₑ. At the edge's own wavevector, the next band of its spin lies 0.22 eV higher. Among the states within 0.1 eV of the edge, that vertical distance falls to about 0.13 eV.", "Holes, whose edge lies at the zone-boundary point k = (0, 0.5, 0.5): 15.9 mₑ along b, 86 along a and 1600 normal to the ab plane, with a harmonic mean of 39.8. Their density-of-states mass, with all bands and valleys, is 14.7 mₑ. At the edge's own wavevector, the next band of its spin lies 0.24 eV lower. Among the states within 0.1 eV of the edge, that vertical distance falls to about 0.08 eV.", "The remaining notes are on the crystal's structure and ground state.", "The ground state's band edges weren't searched for again with spin–orbit coupling, so its gap with that may be too wide."], "on_the_method": {"known_error": "We have no test on magnets or on bands as narrow as its electrons' and holes', whose masses depend strongly on the functional and the U, and whose real carriers often hop as small polarons."}}, "run_times": {"this_property": ["r²SCAN+U single point with band energies, 4 runs (44 atoms, 80 k-points, spin-polarised): from 92 s (bands at 61 k-points) to 4.2 min (bands at 320 k-points) on 16 vCPUs (AMD EPYC), summing to 12 min.", "BoltzTraP2, band interpolation and Boltzmann transport (44 atoms, 22 bands, 227 irreducible k-points): 7 s on 4 vCPUs (AMD EPYC).", "Together these used 3.2 vCPU-hours."]}}